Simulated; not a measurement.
{"step": "SiClF2* → SiF2* + Cl*", "face": "PtSi(011)", "about": "Part of a network of reactions for the thermal atomic layer deposition of PtSi on itself. The slab was cut from the crystal at rev-vdW-DF2's lattice (a = 5.657, b = 3.626, c = 5.967 Å), and is 8.2 Å thick, with its lowest 50% of atoms held and Si outermost. In rev-vdW-DF2 it had the lowest surface energy of 37 endings of 9 low-index faces that aren't polar, each in its smallest cell, at chemical potentials midway between those of the film's equilibria with its two neighbouring solids. In rev-vdW-DF2's tests of this slab with Cl, CO and an adatom, a finer k-mesh than the energies' moved an energy of adsorption by up to 0.02 eV (1.4%), and more held layers by 0.11 eV (9.7%), where the percentages are of those energies' mean size.", "method": "Plane-wave PAW DFT in our DFT code. rev-vdW-DF2 made the structures and vibrations, from starts that learned potentials proposed, and r²SCAN+rVV10, optB88-vdW and RPBE are single points on those structures. optB88-vdW is close kin to rev-vdW-DF2, so their agreement shows little, and RPBE has no dispersion, so it binds large fragments too weakly. A star marks what is adsorbed. Each fragment is alone in its cell on a clean face, where a film that grows is crowded and rough. Energies are electronic, with no zero-point energy unless they say so. The slab is Pt48Si48, with its lowest 48 atoms held, in a cell of 1.58 nm² by 25 Å, with a dipole correction. Its k-mesh is 2×2 shifted for structures and 2×2 shifted for energies, which are extrapolated from a Gaussian smearing of 0.2 eV. Each energy had a search for lower electronic states. rev-vdW-DF2's also tested for a magnet, and the other methods have spin only where it found one. Wavenumbers are with the slab held still, so by the reduced mass the stretch of a bond to one of its atoms is too low, by up to about half where that atom is much the lighter. Reactants and products are each at their lowest found, and apart, from runs that aren't among those timed here. Atoms count as bonded within 1.22 times the sum of their covalent radii plus 0.1 Å, and hollows of different stacking aren't told apart.", "search": "The learned potential PET-MAD began 18 scans and 40 guesses with the bonds half made, and refined the lowest, which it also tried at 24 other places. Another learned potential climbed from 32 copies of the lowest tops. DFT tried 3 of the lowest paths, and a lower one may exist. Moves between sites and conformers are taken to be faster than the step. One calculator jumped between all these structures, which is the likely cause of any warning on its trajectory's energy.", "known_errors": ["Against 15 barriers of small molecules on Ru, Rh, Ir and NiAl, derived from measurements (three are those of functionals that match molecular beams, one of them RPBE), the mean absolute error was 0.41 eV (46% of the mean size) in rev-vdW-DF2, 0.50 (55%) in r²SCAN+rVV10, 0.35 (39%) in optB88-vdW and 0.16 (18%) in RPBE. On average rev-vdW-DF2 put the 7 from the gas 0.56 eV (77%) too low, the 5 splittings on the surface 0.29 eV (31%) too low and the 3 recombinations 0.28 eV (22%) too high. In rev-vdW-DF2, 29 differences between them of over 0.2 eV (0.87 on average) were 58% off, and 86% had the right sign. So rev-vdW-DF2 missed our pass mark (0.2 eV and 25%, with differences under 50% off and 85% right in sign). RPBE met it. Trends between faces are barely tested. No measured case had a halogen, a precursor or a large ligand, or was on Mo or a silicide.", "A random 162 steps were searched again on PET-MAD alone, about three times as hard and from another seed. In rev-vdW-DF2 its top was over 0.1 eV lower (about 14% of a typical barrier) in 24, and that much higher in 11. Only 10 of the lower ones were converged saddles that lead to the products, and those were at most 0.5 eV lower.", "As a test of the program alone, VASP made r²SCAN+rVV10 single points on the same structures for 1099 steps of smaller fragments without spin. Its barriers differed from our DFT code's by a mean 0.004 eV (0.6% of their mean size), and by at most 0.03."], "outcome": "The top is a saddle that was converged on DFT's forces, with a negative curvature along its mode. DFT relaxations from its two sides gave the structures before and after it. Those could stop at 0.05 eV/Å, so either may be a shelf and no true minimum.", "top_above_the_reactants_eV": {"rev-vdW-DF2": 0.35, "r²SCAN+rVV10": 0.43, "optB88-vdW": 0.39, "RPBE": 0.67, "range": "0.32 eV, 70% of their mean size (0.08 eV without RPBE)"}, "reaction_energy_eV": {"rev-vdW-DF2": -0.3, "r²SCAN+rVV10": -0.27, "optB88-vdW": -0.25, "RPBE": -0.13, "range": "0.17 eV, 72% of their mean size (0.05 eV without RPBE)", "signs": "agree"}, "rates": {"about": "By transition-state theory, at kT/h over the highest in free energy of the top and the two sides, with no tunnelling, diffusion or count of equivalent paths. Where two fragments meet, a constant is per site, and is to be multiplied by both coverages. The adsorbate's atoms vibrate harmonically on a rigid slab, with imaginary modes and those under 50 cm⁻¹ raised to that, which understates the entropy of what is loosely bound.", "°C": [200, 300, 400], "forward": {"rev-vdW-DF2_zero_point_change_to_the_top_eV": -0.03, "rev-vdW-DF2_prefactor_over_the_top_at_300_°C_per_s": "2.4e+12", "log10_rate_constant_per_s": {"rev-vdW-DF2": [9.0, 9.6, 10.0], "r²SCAN+rVV10": [8.1, 8.9, 9.4], "optB88-vdW": [8.5, 9.2, 9.7], "RPBE": [5.5, 6.7, 7.6], "range": [3.5, 2.9, 2.4], "range_without_RPBE": [0.9, 0.7, 0.6]}}, "backward": {"rev-vdW-DF2_zero_point_change_to_the_top_eV": -0.01, "rev-vdW-DF2_prefactor_over_the_top_at_300_°C_per_s": "3.6e+12", "log10_rate_constant_per_s": {"rev-vdW-DF2": [5.8, 7.0, 7.8], "r²SCAN+rVV10": [5.2, 6.5, 7.4], "optB88-vdW": [5.8, 7.0, 7.8], "RPBE": [4.0, 5.5, 6.6], "range": [1.8, 1.5, 1.2], "range_without_RPBE": [0.6, 0.5, 0.4]}}}, "in_rev-vdW-DF2": {"apart": {"SiClF2*": "Si to 1 Si", "Cl*": "Cl to 1 Si", "SiF2*": "Si to 2 Pt and 1 Si"}, "along_the_path": {"before": {"eV_against_the_top_on_the_structures_mesh": -0.06, "parting_Si2–Cl4_Å": 2.36, "bonded": "Si to 1 Pt; Cl to 1 Si"}, "top": {"eV_against_the_top_on_the_structures_mesh": 0.0, "parting_Si2–Cl4_Å": 2.73, "bonded": "Si to 1 Pt; Cl to 1 Si"}, "after": {"eV_against_the_top_on_the_structures_mesh": -0.48, "parting_Si2–Cl4_Å": 3.94, "bonded": "Si to 1 Pt and 1 Si; Cl to 1 Si"}}, "at_the_top": {"bonds_to_the_slab_Å": {"Si2–Pt(s)": [2.33], "Cl4–Si(s)": [2.16]}, "own_bonds_Å": {"F1–Si2": 1.6, "Si2–F3": 1.6}, "bader_charge_e": -0.25, "bader_charges_e": {"F1": -0.86, "Si2": 2.14, "F3": -0.85, "Cl4": -0.69}, "work_function_eV": {"clean": 5.07, "with_it": 5.2}, "d_band_centre_of_the_bonded_atoms_when_clean_eV": -3.52, "largest_move_of_a_slab_atom_Å": 0.21, "wavenumbers_cm-1": "121i 59 78 85 137 158 178 186 283 363 830 880", "structure_Å": "F1 0.00 0.00 1.99; Si2 0.13 -1.49 1.42; F3 0.39 -2.38 2.71; Cl4 -2.56 -1.71 1.85; Pt(s) 0.64 -2.15 -0.75; Si(s) -3.30 -1.36 -0.16"}}, "run_times": ["a search for a fragment's poses with the learned potential PET-MAD (100 atoms): 397 s on 16 vCPUs (AMD EPYC).", "a search for a step's saddles with the learned potential PET-MAD (100 atoms): 1,149 s on 16 vCPUs (AMD EPYC).", "rev-vdW-DF2 search for a saddle and its ends in our DFT code, with the learned potential PET-MAD choosing the steps (100 atoms): 728 s on 16 vCPUs (AMD EPYC).", "rev-vdW-DF2 relaxation of a slab in our DFT code (96 atoms): 43 s on 16 vCPUs (AMD EPYC).", "rev-vdW-DF2 single point on a slab in our DFT code, with a search for lower electronic states, 3 runs (96 to 100 atoms): 25 to 401 s each on 16 vCPUs (AMD EPYC).", "r²SCAN+rVV10 single point on a slab in our DFT code, with a search for lower electronic states, 2 runs (96 to 100 atoms): 137 to 149 s each on 16 vCPUs (AMD EPYC).", "optB88-vdW single point on a slab in our DFT code, with a search for lower electronic states, 2 runs (96 to 100 atoms): 42 to 93 s each on 16 vCPUs (AMD EPYC, Intel Xeon).", "RPBE single point on a slab in our DFT code, with a search for lower electronic states, 2 runs (96 to 100 atoms): 25 to 33 s each on 16 vCPUs (AMD EPYC).", "searches for saddles and their ends with a learned potential, and not DFT (100 atoms): 6 s on one shared H100.", "rev-vdW-DF2 force constants of an adsorbate by finite differences in our DFT code (100 atoms): 627 s on 16 vCPUs (Intel Xeon)."]}